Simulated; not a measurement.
{"formula": "Tm", "space_group": "P6_3/mmc", "property": "relaxed structure and ground state", "method": {"name": "LAK", "program": "VASP 6.6.1", "in_general": "The crystal is relaxed with density functional theory in VASP, a plane-wave PAW code, using LAK, a meta-GGA functional, with spin. DFT starts from a learned potential's guess (PET-MAD or PET-OMat) where that lies near the starting structure, and from the starting structure too where the guess goes far. A few collinear magnetic orders are tried wherever a moment survives, and the relaxation keeps the starting symmetry unless such an order lowers it. All this is at 0 K, for perfectly ordered crystals, without zero-point energy, spin–orbit coupling, a Hubbard U or long-range dispersion forces. VASP gives the energies, forces and stresses, and our own optimiser moves the atoms and the cell, with the stress corrected for the finite cutoff.", "caveats": ["Holding 4f in the core can leave false steps in formation energy against La and Lu, which keep it in the valence. We haven't measured them in LAK. A frozen 4f shell overstates the lanthanides' contraction. In our r²SCAN tests against measured cells, insulators' volumes were typically 2% too large with Pr or Nd and 1 to 2% too small with Dy to Tm, against 0.5% too large with Y, La or Lu.", "Our PAW files hold the 4f electrons of Tm in the core, as those of a trivalent ion, so its 4f moments and levels are left out unless a method treats that shell by name."]}, "notes": ["Tm is calculated as trivalent, with its 4f electrons held in the core, so their moment and levels are left out.", "Holding 4f in the core can leave false steps in formation energy against La and Lu, which keep it in the valence. We haven't measured them in LAK. A frozen 4f shell overstates the lanthanides' contraction. In our r²SCAN tests against measured cells, insulators' volumes were typically 2% too large with Pr or Nd and 1 to 2% too small with Dy to Tm, against 0.5% too large with Y, La or Lu."], "values": {"volume_Å3_per_atom": 31.96, "density_g_per_cm3": 8.78, "formation_energy_eV_per_atom": 0.0, "band_gap_eV": 0.0, "magnetic_order_without_4f_moments": "ferromagnetic", "net_spin_moment_without_4f_moments_μB_per_formula_unit": 0.65, "largest_atomic_spin_moment_without_4f_moments_μB": 0.37}, "structure": {"cell": {"a": 3.574, "c": 5.778}, "sites": [["Tm", "2c", "1/3", "2/3", 0.25]], "relaxed_in": "LAK", "starting_structure": "a measured one from the Crystallography Open Database", "before_relaxation": {"space_group": "P6_3/mmc", "cell": {"a": 3.543, "c": 5.571}, "sites": [["Tm", "2c", "1/3", "2/3", 0.25]]}}, "measured": ["Measured at an unlisted temperature: a = 3.543 Å and c = 5.571 Å (Harris and Raynor, Journal of the Less-Common Metals 17, 336, 1969; COD 1540058). The relaxed volume is 5.5% larger."], "notes_on_the_results": {"notes": ["Relaxed Tm: space group P6_3/mmc, 2 atoms in the primitive cell, 31.96 Å³ per atom, 8.78 g/cm³", "Neighbours: Tm has 12 Tm (6 at 3.55 and 6 at 3.57 Å) [anticuboctahedron].", "Formation energy: 0.000 eV per atom, from hcp Tm (space group P6_3/mmc, with weak ferromagnetic 5d moments in LAK).", "Magnetism: ferromagnetic, with a net moment of 0.65 μB per formula unit (μ₀M = 0.236 T). The moments within atomic spheres, whose radii are about 0.4 of each atom's shortest bond and so grow with it, are Tm 0.37 μB. Tm's 4f moment is left out, since its 4f electrons are held in the core.", "This is the lowest state found from seven collinear starts. On the structure relaxed from parallel spins, rougher runs with fewer k-points give the states these energies in meV per Tm, by the share of Tm–Tm pairs that are opposed: parallel, 0; half at 3.55 Å, +11.1; no moments, +58. With each relaxed and with the full k-points, the best other state lies 12.7 meV per Tm higher.", "Band gap (LAK): none, so it is a metal. The density of states at the Fermi level, averaged over about 0.1 eV, is 0.73 per eV per atom. Its spin polarisation is 13%, in favour of the minority spin."]}, "run_times": {"this_calculation": ["VASP, LAK single point, 10 runs (light settings): from 28 s (2 atoms, 100 k-points, spin-polarised) to 6.6 min (4 atoms, 378 k-points, spin-polarised) on 4 vCPUs (AMD EPYC), summing to 22 min.", "VASP, LAK single point (4 atoms, 576 k-points, spin-polarised, light settings): 2.2 min on 16 vCPUs (Intel Xeon).", "The learned potential PET-OMat, finite-difference Hessian to precondition DFT's relaxation, 5 runs: from 12 s (2 atoms) to 14 s (4 atoms) on 4 vCPUs (AMD EPYC), summing to 64 s.", "VASP, LAK relaxation (2 atoms, 968 k-points, spin-polarised, 5 steps): 6.6 min on 4 vCPUs (AMD EPYC).", "VASP, LAK relaxation, 5 runs (spin-polarised): from 92 s (4 atoms, 243 k-points, 4 steps) to 5.2 min (4 atoms, 1,125 k-points, 3 steps) on 16 vCPUs, summing to 15 min.", "VASP, LAK single point with band energies (2 atoms, 2,250 k-points, bands at 155 k-points, spin-polarised): 92 s on 16 vCPUs (Intel Xeon).", "Together these used 6.9 vCPU-hours."]}}